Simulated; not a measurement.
{"formula": "LiCuPdF6", "space_group": "P4_2nm", "property": "magnetic ground state among collinear orders", "method": {"name": "r²SCAN", "program": "dft", "known_error": "On oxides and halides that come out as metals without a U in our tests, it told rightly whether a magnet has a net moment or is an antiferromagnet in 25 of 44, and gave moments to 32 of 38 that have no magnetic order. Its competing phases and elements may have used any of our builds. Put on one zero, their energies agreed within 0.13 meV per atom in nine of ten, but about one magnetic run in fifty ended in another state."}, "notes": ["The moments are spins alone, and a site's is that within a sphere whose radius is about 0.4 of its atom's shortest bond.", "A label such as F1 counts that element's sites, in the structure's order.", "Without a U, r²SCAN can turn an insulating oxide or halide with moments into a metal.", "r²SCAN can give a metal moments that are too large, or that the real one lacks, and can choose the wrong order."], "caution": "Some of these results are doubtful; see the notes after them.", "structure": {"cell": {"a": 4.712, "c": 9.28}, "sites": [["Li", "2a", 0, 0, 0], ["Cu", "2a", 0, 0, 0.33], ["Pd", "2a", 0, 0, 0.6658], ["F", "4c", 0.1947, 0.1947, 0.4943], ["F", "4c", 0.1919, 0.1919, 0.1713], ["F", "4c", 0.2031, 0.2031, 0.8308]], "relaxed_in": "r²SCAN", "starting_structure": "a calculated one from the Alexandria database"}, "values": {"magnetic_order": "antiferromagnetic", "kind_of_order_is_decided_in_this_method": true, "net_moment_μB_per_formula_unit": 0.0, "site_moments_μB": {"Cu": [0.85, -0.85], "Pd": [0.99, -0.99, 0.57, -0.57], "F1": [0.05, -0.05, 0.0]}, "list_of_orders": [{"order": "Cu opposed to Pd (spins opposed in all of the Cu–Pd pairs at 3.12 Å and all at 3.66 Å)", "energy_meV_per_magnetic_atom": -199}, {"order": "the ground state's order (spins opposed in half of the Cu–Pd pairs at 3.12 Å and all at 3.66 Å)", "energy_meV_per_magnetic_atom": -190}, {"order": "spins opposed in none of the Cu–Pd pairs at 3.12 Å and all at 3.66 Å", "energy_meV_per_magnetic_atom": -180}, {"order": "spins opposed in all of the Cu–Pd pairs at 3.12 Å and half at 3.66 Å", "energy_meV_per_magnetic_atom": -104}, {"order": "parallel spins", "energy_meV_per_magnetic_atom": 0}]}, "ground_state": {"method": "r²SCAN", "program": "dft", "energy_above_hull_meV_per_atom": 20}, "notes_on_the_results": {"notes": ["By their coarse meshes of k-points, the list's energies can be several meV off.", "Spins are opposed in half of the Cu–Pd pairs at 3.12 Å and in all at 3.66 Å.", "This is the lowest state found from 17 collinear starts. The list's distances and energies, per Cu or Pd atom, are from rougher runs with fewer k-points, on one structure close to the final one. With the two compared states relaxed and with the full k-points, this state lies 42 meV per Cu or Pd atom below parallel spins. The order that is lowest in the list ends 7.6 meV per Cu or Pd atom above this one. The list leaves out further states, from −79 up.", "Parallel spins gain 151 meV per Cu or Pd atom over the state without moments, to which they first led, when they are relaxed from the opposed order's symmetrised structure and larger moments. That shifts atoms by up to 0.11 Å, and the gain includes any tilts or other moves that come with it. The comparison of the orders is with that state.", "In its magnetic order, a distortion strains the crystal by up to 0.8% and shifts atoms by up to 0.09 Å, which is averaged out in the structure that is given. Before that averaging, half of Pd has 6 F (2 at 2.03 and 4 at 2.12 Å) and half has 6 F (2 at 1.96, 2 at 1.99 and 2 at 2.07 Å); half of Cu has 6 F (2 at 1.91, 2 at 1.93 and 2 at 2.05 Å) and half has 6 F (2 at 1.90, 2 at 1.99 and 2 at 2.08 Å)."]}}